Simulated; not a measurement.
{"material": "amorphous SiO₂/largely crystalline HfO₂ with an oxide layer of Cs, at 3.6×10¹⁴ cations/cm²", "family": "thinner and thicker dipole layers between amorphous silica and largely crystalline hafnia", "design": {"dopant": "Cs", "codopant": null, "share": 50, "cations": 4}, "added_cations_1e14_per_cm2": {"Cs": 3.63}, "method": "Learned potentials made this structure. NEP89 quenched the two films, and PET-MAD relaxed them, and then, with every mass set to 25 u, melted the middle of the stack at 5000 K, held it at 3200 K for 4.5 ps, cooled it to 1400 K in 9 ps and then to 100 K, and relaxed it. r²SCAN at 500 eV (PAW, Γ point, dipole correction) then relaxed it for up to 12 steps, towards 0.12 eV/Å. Atoms tagged 0 stayed where the potentials put them, and those tagged 2 moved as one body. The undoped stacks' and crystalline oxides' values were calculated beforehand in the DFT code, with the same PAW files. A threshold shift is the vacuum step of a blank, which is the same stack with a layer of HfO₂, less this stack's. The blank's layer has as many cations as this one. What HSE06 adds to the blank is taken from a blank with eight. No cell was tested for whether bonds still join the silica to the hafnia.", "check_against_measurements": "At this dose the method failed its check. With La, Al and Y, mean shifts from the blank were 0.165 V off, where predicting no shift gives 0.166, though the three came out in the measured order. From the stack with no layer, which wasn't the check's zero, they were 0.05 V off. The measured values were interpolated or scaled from other doses, and the other elements and quantities are unchecked at this one. No measured shift was compared for Cs.", "limits": "There is no silicon channel, gate metal or fixed charge, and the layer was put at the interface by hand. The potentials have no explicit long-range electrostatics. PET-MAD's energies favour large dipoles more than r²SCAN's do, so it probably exaggerates differences between layers. The slab's free faces can set its gap. The melt's height is fixed by an assumed volume for each oxide, which the added thickness mostly repeats.", "note": "This is one small glass. Its step scatters from glass to glass by 0.6 to 1.2 V, depending on the layer, so only the mean of many is a prediction. A state's shares are as the DFT code divides it among the atoms, and another division would give other shares.", "zero_of_the_shifts": "The blank only adds HfO₂ to HfO₂, which should shift nothing, yet its vacuum step lies 0.21 ± 0.05 V from that of the stack with no layer, for an unknown cause. So the zero of these shifts is unsure by about that much, and those from the blank were mostly more negative than the measured ones.", "threshold_shift_of_all_cells_V": {"mean": -1.535, "standard_error": 0.116, "cells": 126, "mean_from_the_stack_with_no_layer": -1.317}, "r2SCAN": {"vacuum_step_hafnia_less_silica_eV": -0.316, "slab_gap_eV": 3.986, "highest_filled_state_shares": {"O": 0.9, "Si": 0.05, "Hf": 0.0, "Cs": 0.05}, "lowest_empty_state_shares": {"O": 0.49, "Si": 0.06, "Hf": 0.24, "Cs": 0.21}, "threshold_shift_V": -1.471, "largest_force_left_eV_per_angstrom": 0.359, "dopants": {"Cs": {"effective_coordination_number": 6.14, "oxygen_bond_angstrom": 3.071, "share_of_its_oxygens_on_Si": 0.62, "share_of_its_oxygens_on_Hf": 0.48}}, "Si_O_Si_bridges": 46, "oxygens_on_one_Si": 4, "O_O_bonds": 0}, "structure_from_the_learned_potentials": {"cell_angstrom": [10.5, 10.5, 29.0], "elements": "O O O O O Si Si O Si Si Si Si O O O O O O Si O O O Si O Si Si O Si Si O O O O O O Si O O O O Si O O O O Si Si Si O O O Si Si Si O O O O O O O Si O O O Si O O Si Si O O Hf O O O Hf Hf O O O O Hf O O Hf O O Hf O Hf O O O Hf O O O O O Hf Hf O O O O O O O Hf O O O O O O O Hf Hf Hf Hf O O O O O Hf O O Hf Hf O O Hf Hf O O Hf Hf O Hf Hf O O Cs Cs O Cs Cs O", "tags": "000111011101001011000011101100111010001100010100101011000010011110001111122112112121112111222211122221122222211211121122211122222212112112111221111111", "positions_angstrom": [[0.65, 7.372, 8.859], [7.923, 1.244, 9.088], [8.606, 9.774, 6.075], [2.578, 3.216, 13.649], [2.574, 0.104, 11.36], [7.441, 7.167, 10.278], [7.054, 9.508, 6.518], [7.141, 5.819, 11.18], [8.1, 2.835, 9.405], [6.279, 4.406, 11.157], [3.577, 5.791, 7.45], [3.106, 9.97, 12.737], [9.646, 9.429, 8.383], [1.666, 3.479, 5.523], [6.599, 8.491, 10.895], [0.365, 2.667, 7.621], [0.25, 3.821, 12.54], [3.146, 6.796, 11.24], [6.63, 6.561, 7.253], [2.725, 1.775, 7.145], [2.504, 6.864, 6.851], [7.392, 6.573, 8.698], [2.286, 1.956, 14.726], [0.345, 1.376, 11.405], [7.149, 2.019, 13.069], [6.426, 0.661, 8.825], [5.554, 0.316, 10.128], [9.936, 2.652, 11.771], [10.016, 9.482, 6.815], [9.395, 3.806, 5.75], [9.328, 3.194, 10.374], [8.983, 7.654, 10.379], [4.696, 9.693, 12.42], [0.58, 0.2, 6.632], [6.89, 0.528, 12.289], [1.262, 1.297, 7.634], [8.175, 3.65, 8.063], [7.003, 2.709, 5.824], [6.716, 3.351, 10.027], [4.802, 4.841, 10.726], [0.353, 3.848, 6.474], [1.536, 0.612, 9.063], [5.041, 6.431, 7.542], [2.851, 0.546, 13.945], [3.737, 4.37, 6.704], [3.045, 7.006, 12.9], [5.783, 1.675, 6.133], [3.136, 2.977, 6.139], [8.755, 2.225, 12.772], [4.432, 2.27, 5.406], [0.757, 1.946, 15.135], [7.929, 3.869, 6.477], [3.303, 5.384, 10.464], [1.184, 0.26, 10.596], [6.676, 9.743, 8.091], [6.801, 7.912, 6.348], [5.627, 1.62, 7.768], [6.175, 0.134, 5.692], [4.345, 6.852, 13.741], [0.434, 5.36, 7.091], [0.163, 8.031, 6.398], [10.148, 8.43, 9.573], [0.383, 9.355, 10.669], [6.438, 3.451, 12.49], [2.402, 8.544, 13.083], [0.928, 6.899, 7.304], [2.892, 5.455, 8.882], [7.207, 5.324, 6.366], [5.968, 9.949, 11.441], [1.812, 4.278, 12.689], [2.358, 4.266, 11.165], [1.892, 5.802, 13.284], [10.327, 2.416, 18.278], [1.548, 0.086, 21.581], [10.293, 8.191, 23.591], [6.821, 6.456, 19.918], [6.803, 7.694, 18.361], [3.296, 1.503, 22.064], [3.3, 9.152, 19.734], [10.276, 1.211, 19.917], [6.797, 0.133, 23.536], [8.562, 1.127, 17.914], [10.294, 6.751, 22.068], [1.549, 8.844, 17.91], [1.47, 3.618, 17.842], [8.567, 5.019, 19.432], [5.044, 7.866, 21.777], [5.058, 6.389, 17.948], [1.571, 10.31, 19.454], [3.32, 1.188, 19.826], [5.045, 9.339, 23.166], [8.556, 5.337, 21.582], [3.295, 0.133, 23.537], [8.542, 7.863, 21.78], [3.283, 2.408, 18.005], [1.491, 1.129, 17.98], [6.875, 1.905, 14.607], [6.791, 8.192, 23.594], [5.045, 2.617, 21.774], [6.796, 5.382, 23.536], [5.045, 4.088, 23.165], [1.559, 4.993, 19.412], [6.804, 9.183, 19.713], [10.298, 5.382, 23.541], [3.295, 5.384, 23.539], [3.296, 8.193, 23.592], [8.556, 0.086, 21.582], [1.547, 5.336, 21.582], [10.297, 0.131, 23.539], [10.305, 7.708, 18.36], [6.827, 3.918, 19.709], [8.545, 2.614, 21.779], [1.523, 6.399, 17.948], [10.291, 9.181, 19.725], [8.548, 8.843, 17.868], [1.544, 7.864, 21.781], [8.562, 6.389, 17.925], [3.283, 7.69, 18.356], [3.294, 6.754, 22.066], [6.793, 6.753, 22.068], [1.545, 9.338, 23.167], [3.292, 6.443, 19.916], [5.144, 3.59, 17.864], [10.297, 3.905, 19.706], [5.05, 0.09, 21.581], [10.297, 2.942, 23.588], [8.546, 9.337, 23.166], [6.793, 2.943, 23.59], [1.548, 2.614, 21.777], [1.548, 4.088, 23.166], [8.551, 10.307, 19.436], [3.297, 2.942, 23.591], [5.038, 8.83, 17.92], [5.046, 4.988, 19.414], [6.794, 1.504, 22.066], [10.282, 6.456, 19.92], [5.164, 1.108, 17.927], [8.548, 4.088, 23.166], [5.033, 10.324, 19.448], [6.828, 1.215, 19.918], [6.827, 2.437, 18.292], [10.296, 1.501, 22.065], [5.046, 5.339, 21.58], [3.301, 3.923, 19.54], [9.837, 4.625, 15.268], [5.427, 10.064, 15.317], [8.569, 3.601, 17.856], [9.569, 10.339, 14.738], [5.157, 4.563, 15.048], [3.294, 2.188, 15.994]]}, "structure_after_r2SCAN": {"cell_angstrom": [10.5, 10.5, 29.0], "elements": "O O O O O Si Si O Si Si Si Si O O O O O O Si O O O Si O Si Si O Si Si O O O O O O Si O O O O Si O O O O Si Si Si O O O Si Si Si O O O O O O O Si O O O Si O O Si Si O O Hf O O O Hf Hf O O O O Hf O O Hf O O Hf O Hf O O O Hf O O O O O Hf Hf O O O O O O O Hf O O O O O O O Hf Hf Hf Hf O O O O O Hf O O Hf Hf O O Hf Hf O O Hf Hf O Hf Hf O O Cs Cs O Cs Cs O", "tags": "000111011101001011000011101100111010001100010100101011000010011110001111122112112121112111222211122221122222211211121122211122222212112112111221111111", "positions_angstrom": [[0.65, 7.372, 8.859], [7.923, 1.244, 9.088], [8.606, 9.774, 6.075], [2.581, 2.984, 13.656], [2.646, -0.179, 11.219], [7.449, 7.138, 10.277], [7.054, 9.508, 6.518], [7.145, 5.817, 11.222], [8.23, 2.806, 9.386], [6.342, 4.363, 11.204], [3.577, 5.791, 7.45], [3.121, 9.741, 12.64], [9.646, 9.429, 8.383], [1.666, 3.479, 5.523], [6.645, 8.481, 10.864], [0.365, 2.667, 7.621], [0.321, 3.742, 12.498], [3.244, 6.632, 11.247], [6.63, 6.561, 7.253], [2.725, 1.775, 7.145], [2.504, 6.864, 6.851], [7.392, 6.573, 8.698], [2.592, 1.687, 14.735], [0.56, 1.342, 11.45], [7.25, 1.952, 13.038], [6.426, 0.661, 8.825], [5.56, 0.315, 10.128], [10.072, 2.588, 11.646], [10.016, 9.482, 6.815], [9.395, 3.806, 5.75], [9.596, 3.083, 10.187], [9.0, 7.594, 10.377], [4.711, 9.531, 12.342], [0.58, 0.2, 6.632], [6.844, 0.475, 12.318], [1.262, 1.297, 7.634], [8.175, 3.65, 8.063], [7.003, 2.709, 5.824], [6.95, 3.326, 10.164], [4.892, 4.704, 10.61], [0.353, 3.848, 6.474], [1.536, 0.612, 9.063], [5.041, 6.431, 7.542], [2.743, 0.305, 13.793], [3.737, 4.37, 6.704], [3.15, 6.834, 12.898], [5.783, 1.675, 6.133], [3.136, 2.977, 6.139], [8.787, 2.149, 12.481], [4.432, 2.27, 5.406], [1.158, 1.672, 15.491], [7.929, 3.869, 6.477], [3.372, 5.246, 10.44], [1.242, 0.177, 10.577], [6.676, 9.743, 8.091], [6.801, 7.912, 6.348], [5.627, 1.62, 7.768], [6.175, 0.134, 5.692], [4.471, 6.77, 13.718], [0.434, 5.36, 7.091], [0.163, 8.031, 6.398], [10.131, 8.413, 9.566], [0.308, 9.359, 10.68], [6.455, 3.405, 12.553], [2.422, 8.329, 13.033], [0.928, 6.899, 7.304], [2.892, 5.455, 8.882], [7.207, 5.324, 6.366], [5.976, 9.909, 11.41], [1.906, 4.101, 12.703], [2.489, 4.093, 11.18], [2.059, 5.605, 13.308], [11.31, 1.795, 17.654], [2.52, -0.63, 21.145], [11.265, 7.475, 23.155], [7.78, 5.772, 19.491], [7.777, 7.055, 17.962], [4.268, 0.787, 21.628], [4.269, 8.49, 19.308], [11.229, 0.526, 19.402], [7.769, -0.583, 23.1], [9.461, 0.473, 17.417], [11.266, 6.035, 21.632], [2.518, 8.208, 17.48], [2.52, 2.997, 17.49], [9.529, 4.334, 18.993], [6.016, 7.15, 21.341], [6.039, 5.756, 17.528], [2.513, 9.652, 19.018], [4.284, 0.513, 19.439], [6.017, 8.623, 22.73], [9.528, 4.622, 21.146], [4.267, -0.582, 23.101], [9.514, 7.148, 21.344], [4.242, 1.788, 17.706], [2.515, 0.476, 17.56], [7.271, 1.869, 14.608], [7.763, 7.476, 23.158], [6.017, 1.901, 21.338], [7.768, 4.666, 23.1], [6.017, 3.373, 22.729], [2.515, 4.342, 19.002], [7.792, 8.517, 19.302], [11.27, 4.666, 23.105], [4.267, 4.668, 23.103], [4.268, 7.478, 23.156], [9.528, -0.63, 21.146], [2.519, 4.62, 21.146], [11.269, -0.584, 23.103], [11.286, 7.045, 17.928], [7.78, 3.234, 19.279], [9.517, 1.899, 21.343], [2.529, 5.762, 17.542], [11.251, 8.491, 19.296], [9.525, 8.206, 17.414], [2.516, 7.148, 21.345], [9.512, 5.748, 17.51], [4.252, 7.044, 17.94], [4.266, 6.038, 21.63], [7.765, 6.037, 21.632], [2.517, 8.623, 22.731], [4.281, 5.777, 19.487], [6.064, 2.968, 17.441], [11.243, 3.244, 19.182], [6.022, -0.626, 21.145], [11.269, 2.226, 23.152], [9.518, 8.622, 22.73], [7.765, 2.227, 23.154], [2.52, 1.898, 21.341], [2.52, 3.372, 22.73], [9.536, 9.678, 18.971], [4.269, 2.226, 23.155], [6.026, 8.201, 17.492], [6.02, 4.338, 19.001], [7.766, 0.789, 21.63], [11.257, 5.773, 19.48], [6.057, 0.48, 17.52], [9.52, 3.372, 22.73], [6.008, 9.654, 19.027], [7.791, 0.537, 19.459], [7.759, 1.79, 17.836], [11.268, 0.785, 21.629], [6.018, 4.623, 21.144], [4.284, 3.256, 19.21], [9.135, 4.28, 14.88], [5.72, 9.66, 15.037], [9.465, 2.968, 17.392], [9.988, 9.996, 14.603], [5.106, 4.375, 15.024], [3.927, 1.737, 15.621]]}, "run_times": ["melt and quench of 2 cells with the learned potential PET-MAD, 64 runs (150 atoms): 2,106 to 4,467 s each on 4 vCPUs (AMD EPYC, Intel Xeon).", "r²SCAN relaxation, 127 runs (150 atoms): 109 to 1,030 s each on 16 vCPUs (AMD EPYC, Intel Xeon).", "HSE06 single point, 4 runs (150 atoms): 405 to 669 s each on 16 vCPUs (AMD EPYC, Intel Xeon)."]}